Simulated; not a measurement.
{"formula": "LiMgPO4", "space_group": "Pnma", "property": "relaxed structure and ground state", "method": {"name": "r²SCAN0", "program": "dft", "in_general": "The crystal is relaxed with density functional theory in a plane-wave PAW code, using r²SCAN0, a hybrid of r²SCAN with a quarter of exact exchange, with spin. DFT starts from a learned potential's guess (PET-MAD or PET-OMat) where that lies near the starting structure, and from the starting structure too where the guess goes far. A few collinear magnetic orders are tried wherever a moment survives, and the relaxation keeps the starting symmetry unless such an order lowers it. All this is at 0 K, for perfectly ordered crystals, without zero-point energy, spin–orbit coupling, a Hubbard U or long-range dispersion forces. Here r²SCAN relaxes each crystal first and searches its magnetic orders. r²SCAN0 then relaxes it again on a coarser k-mesh, and its energy is corrected to the usual mesh by the change that r²SCAN shows between the two. In HSE06, where we tested it, that leaves an error of about 2 meV per atom in an insulator, and up to 20 in a metal. Where both functionals give a crystal no moments and a gap of over 0.15 eV, and r²SCAN shows that the coarser mesh displaces its structure, that is corrected in the same way."}, "structure": {"cell": {"a": 10.06, "b": 5.855, "c": 4.65}, "sites": [["Li", "4a", 0, 0, 0], ["Mg", "4c", 0.2227, 0.25, 0.4821], ["P", "4c", 0.4057, 0.25, 0.9165], ["O", "4c", 0.0476, 0.25, 0.7006], ["O", "4c", 0.3996, 0.25, 0.2417], ["O", "8d", 0.1656, 0.5434, 0.2797]], "relaxed_in": "r²SCAN0", "starting_structure": "a measured one from the Crystallography Open Database", "before_relaxation": {"space_group": "Pnma", "cell": {"a": 10.147, "b": 5.909, "c": 4.692}, "sites": [["Li", "4a", 0, 0, 0], ["Mg", "4c", 0.2217, 0.25, 0.482], ["P", "4c", 0.4048, 0.25, 0.9169], ["O", "4c", 0.0463, 0.25, 0.6986], ["O", "4c", 0.3983, 0.25, 0.241], ["O", "8d", 0.1664, 0.5442, 0.2804]]}}, "values": {"volume_Å3_per_atom": 9.78, "density_g_per_cm3": 3.06, "formation_energy_eV_per_atom": -2.833, "band_gap_eV": 8.98, "least_direct_gap_eV": 8.98, "magnetic_order": "none"}, "measured": ["Measured at an unlisted temperature: a = 10.147 Å, b = 5.909 Å and c = 4.692 Å (Journal of Crystallographic and Spectroscopic Research 12, 99, 1982; COD 1530053). The relaxed volume is 2.6% smaller. In the measured cell, the relaxed fractional coordinates put every atom within 0.02 Å of its measured place."], "notes_on_the_results": {"notes": ["Relaxed LiMgPO₄: space group Pnma, 28 atoms in the primitive cell, 9.78 Å³ per atom, 3.06 g/cm³", "Neighbours: Li has 6 O (2 at 2.08, 2 at 2.13 and 2 at 2.15 Å) [LiO₆ octahedron, angles 72 to 108°]. Mg has 6 O at 2.03 to 2.15 Å [MgO₆ octahedron, angles 68 to 115°]. P has 4 O (1 at 1.51, 1 at 1.53 and 2 at 1.54 Å). O1 has 1 P at 1.53 Å, 1 Mg at 2.03 Å and 2 Li at 2.08 Å. O2 has 1 P at 1.51 Å, 1 Mg at 2.10 Å and 2 Li at 2.15 Å. O3 has 1 P at 1.54 Å, 2 Mg at 2.04 and 2.15 Å and 1 Li at 2.13 Å. The shortest Li–Li distance is 2.93 Å, Li–Mg 3.15 Å and Mg–Mg 3.78 Å.", "Formation energy: −2.833 eV per atom, from bcc Li (space group Im-3m), hcp Mg (space group P6_3/mmc), black P (space group Cmce; measured enthalpies start from red P or else from white P, which lies higher) and O₂ molecules.", "Magnetism: no moments.", "r²SCAN had relaxed the crystal to 9.96 Å³ per atom.", "Band gap (r²SCAN0): 8.98 eV, direct, at Γ. On this structure r²SCAN's gap is 6.65 eV, and direct."]}, "run_times": {"this_calculation": ["The learned potential PET-MAD, first guess at the structure, which DFT may not use (28 atoms): 13 s on 4 vCPUs (AMD EPYC).", "r²SCAN single point, 2 runs (28 atoms): 21 s (18 k-points) and 53 s (36 k-points, spin-polarised) on 4 vCPUs (Intel Xeon).", "r²SCAN single point, 2 runs (28 atoms, 144 k-points): 8 to 9 s each on 16 vCPUs (AMD EPYC).", "r²SCAN relaxation (28 atoms, 36 k-points, 5 steps): 7 s on 16 vCPUs (AMD EPYC).", "r²SCAN0 relaxation (28 atoms, 18 k-points, 6 steps): 40 s on 16 vCPUs (AMD EPYC).", "r²SCAN single point with band energies (28 atoms, 36 k-points, bands at 72 k-points): 17 s on 16 vCPUs (Intel Xeon).", "r²SCAN single point with band energies (28 atoms, 36 k-points, bands at 4 k-points): 5 s on 4 vCPUs (AMD EPYC).", "r²SCAN0 single point (28 atoms, 16 k-points): 12 s on 16 vCPUs (AMD EPYC).", "Together these used 31 vCPU-minutes."]}}